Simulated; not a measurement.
{"formula": "TeO2", "space_group": "P4_12_12", "property": "a dopant's or impurity's charge states, levels and formation energy", "of": {"defect": "Sc on Te's site"}, "series": ["Guests on Te's site in TeO2 (P4_12_12)", "Sc on Te's site in different crystals"], "results": {"r²SCAN": {"method": {"name": "r²SCAN supercell at one k-point, searched from several starting structures in PBEsol, corrected for its size, and set against HSE06's band edges", "program": "VASP 6.6.1 for the supercells and the alignment of the band edges, and our DFT code for the host's permittivities, gap in HSE06 and competing phases, with our own scripts for the search, the relaxations and the size correction", "known_error": "As it's run here, 23 levels of single acceptors were 0.20 eV from measured ones on average, or 48% of their mean depth, and mostly too deep. It gave no value for 1 more, which may be the harder ones. The tests of the method as it's run here weren't blind: the calculation, and our rules for which values count, were refined after results on those cases had been seen, though nothing was fitted to them. With earlier builds and no larger supercell, a blind test missed our pass mark on 15 acceptors, whose depths were 0.20 eV from measured ones on average (75% of the mean depth), and mostly too large. Formation energies were checked only for 8 interstitial 3d metals in Si, and were 0.43 eV (16%) from measured ones on average, and mostly too low.", "formation_energies": "They are VASP's, and aren't shifted to our DFT code's, since no repeat in that code gave one. Only one of the host's elements is set by our DFT code's formation energy of the host. VASP's PAW files here are lighter, and on 247 binary compounds such files' formation energies differed from our DFT code's by 2% on average, but by up to 0.6 eV an ion in oxides."}, "values": {"stable_charges": null, "transition_levels": null, "formation_energy_with_fermi_level_at_valence_band_top_eV": null, "formation_energy_with_fermi_level_in_mid_gap_eV": null}}, "HSE06": {"method": {"name": "HSE06 supercell at one k-point, with the atoms relaxed from where r²SCAN left them after a search in PBEsol, and corrected for its size", "program": "Our DFT code, after the semilocal runs in VASP 6.6.1, with our own scripts for the search, the relaxations and the size correction", "known_error": "As it's run here, 22 levels of single acceptors were 0.12 eV from measured ones on average, or 29% of their mean depth. It gave no value for 2 more, which may be the harder ones. The tests of the method as it's run here weren't blind: the calculation, and our rules for which values count, were refined after results on those cases had been seen, though nothing was fitted to them."}, "values": {"stable_charges": null, "transition_levels": null}}, "DD-RSH-CAM": {"method": {"name": "DD-RSH-CAM supercell at one k-point, with the atoms relaxed from where r²SCAN left them after a search in PBEsol, and corrected for its size", "program": "Our DFT code, after the semilocal runs in VASP 6.6.1, with our own scripts for the search, the relaxations and the size correction", "known_error": "As it's run here, 20 levels of single acceptors were 0.53 eV from measured ones on average, or 122% of their mean depth, and mostly too deep. We count that as a miss. It gave no value for 4 more, which may be the harder ones. The tests of the method as it's run here weren't blind: the calculation, and our rules for which values count, were refined after results on those cases had been seen, though nothing was fitted to them."}, "values": {"stable_charges": null, "transition_levels": null}}}, "agreement": "No functional gave this defect settled charges or levels, so there are none to compare. At a charge of +3 their spins differ, with a net moment of 0 μB in r²SCAN, 2 μB in HSE06 and 2 μB in DD-RSH-CAM.", "explaining_quantities": {"about": "These are for the first supercell, and the charges that came out stable, except those whose energy is only an estimate. Each functional relaxes from the last one's structure, and stops once it's predicted to gain under 8 meV more (16 in r²SCAN, after its first step), so distances may be a few hundredths of an Å off its own minimum, or still the last one's. One k-point can split bonds that should be equal, by as much as 6% for a soft centre in a narrow gap, and so a splitting of that size doesn't show a real distortion. A guest's move off its site may be false too. Orbitals are Kohn–Sham ones at the supercell's one k-point, which misses the band edges, and count from that functional's own valence-band top with no correction for the cell's charge, so they aren't transition levels. The nearest atoms needn't all be bonded.", "host_band_edges_on_r²SCAN's_structure_with_the_mean_potentials_aligned": {"r²SCAN": {"valence_band_top_eV": 0.0, "conduction_band_bottom_eV": 3.41}, "HSE06": {"valence_band_top_eV": -0.56, "conduction_band_bottom_eV": 3.61}}, "r²SCAN": {"moments_and_shares": "within VASP's atomic spheres", "nearest_atoms_of_the_replaced_atom_Å": {"O": [1.88, 1.88, 2.12, 2.12]}, "by_charge": {"+2": {"is_settled": false, "nearest_atoms_Å": {"O": [2.08, 2.08, 2.19, 2.19, 2.26, 2.26]}, "guest_off_its_site_Å": 0.74, "largest_move_of_a_host_atom_Å": 0.84, "the_cell's_moment_μB": 1, "moment_on_the_guest_μB": -0.02, "highest_filled_orbital": {"eV": 0.11, "percent_on_the_guest": 1}, "lowest_empty_orbital": {"eV": 1.57, "percent_on_the_guest": 0}}, "-1": {"is_settled": false, "nearest_atoms_Å": {"O": [1.94, 1.97, 2.08, 2.09]}, "guest_off_its_site_Å": 0.1, "largest_move_of_a_host_atom_Å": 0.26, "the_cell's_moment_μB": 0, "highest_filled_orbital": {"eV": -0.03, "percent_on_the_guest": 1}, "lowest_empty_orbital": {"eV": 3.52, "percent_on_the_guest": 1}}}}, "HSE06": {"moments_and_shares": "Hirshfeld's and Voronoi's, in our DFT code", "nearest_atoms_of_the_replaced_atom_Å": {"O": [1.87, 1.87, 2.11, 2.11]}, "by_charge": {"+3": {"is_settled": false, "nearest_atoms_Å": {"O": [2.07, 2.08, 2.21, 2.22, 2.3, 2.31]}, "guest_off_its_site_Å": 1.24, "largest_move_of_a_host_atom_Å": 1.0, "the_cell's_moment_μB": 2, "moment_on_the_guest_μB": 0.01, "highest_filled_orbital": {"eV": 0.18, "percent_on_the_guest": 1}, "lowest_empty_orbital": {"eV": 2.21, "percent_on_the_guest": 2}}, "+2": {"is_settled": false, "nearest_atoms_Å": {"O": [2.07, 2.07, 2.17, 2.17, 2.25, 2.25]}, "guest_off_its_site_Å": 0.75, "largest_move_of_a_host_atom_Å": 0.83, "the_cell's_moment_μB": 1, "moment_on_the_guest_μB": 0.0, "highest_filled_orbital": {"eV": 0.12, "percent_on_the_guest": 0}, "lowest_empty_orbital": {"eV": 2.94, "percent_on_the_guest": 1}}, "-1": {"is_settled": false, "nearest_atoms_Å": {"O": [1.92, 1.96, 2.07, 2.08]}, "guest_off_its_site_Å": 0.1, "largest_move_of_a_host_atom_Å": 0.26, "the_cell's_moment_μB": 0, "highest_filled_orbital": {"eV": -0.09, "percent_on_the_guest": 1}, "lowest_empty_orbital": {"eV": 4.35, "percent_on_the_guest": 1}}}}, "DD-RSH-CAM": {"moments_and_shares": "Hirshfeld's and Voronoi's, in our DFT code", "nearest_atoms_of_the_replaced_atom_Å": {"O": [1.85, 1.85, 2.09, 2.09]}, "by_charge": {"+3": {"is_settled": false, "nearest_atoms_Å": {"O": [2.07, 2.07, 2.22, 2.22, 2.28, 2.29]}, "guest_off_its_site_Å": 1.29, "largest_move_of_a_host_atom_Å": 0.9, "the_cell's_moment_μB": 2, "moment_on_the_guest_μB": 0.01, "highest_filled_orbital": {"eV": 0.15, "percent_on_the_guest": 0}, "lowest_empty_orbital": {"eV": 3.58, "percent_on_the_guest": 3}}, "+2": {"is_settled": false, "nearest_atoms_Å": {"O": [2.05, 2.05, 2.14, 2.14, 2.25, 2.25]}, "guest_off_its_site_Å": 0.77, "largest_move_of_a_host_atom_Å": 0.82, "the_cell's_moment_μB": 1, "moment_on_the_guest_μB": -0.01, "highest_filled_orbital": {"eV": 0.09, "percent_on_the_guest": 0}, "lowest_empty_orbital": {"eV": 4.39, "percent_on_the_guest": 2}}, "-1": {"is_settled": false, "nearest_atoms_Å": {"O": [1.92, 1.94, 2.05, 2.05]}, "guest_off_its_site_Å": 0.1, "largest_move_of_a_host_atom_Å": 0.26, "the_cell's_moment_μB": 0, "highest_filled_orbital": {"eV": -0.18, "percent_on_the_guest": 1}, "lowest_empty_orbital": {"eV": 5.13, "percent_on_the_guest": 0}}}}}, "structure": {"host": {"relaxed_in": "r²SCAN", "relaxed_by": "our DFT code", "cell": {"a": 4.844, "c": 7.703}, "sites": [["Te", "4a", 0.0299, 0.0299, 0], ["O", "8b", 0.1388, 0.2619, 0.1841]], "starting_structure": "a measured one from the Crystallography Open Database"}, "defect_in_r²SCAN": {"supercell_vectors_Å": [[-9.689, 0.0, 0.0], [0.0, -9.689, 0.0], [-4.844, -4.844, 7.703]], "the_16_nearest_atoms_from_the_guest_by_charge_Å": {"+2, not settled": [["O", 1.79, -0.91, 0.56], ["O", -0.91, 1.79, -0.56], ["O", 1.31, 1.63, 0.62], ["O", 1.63, 1.32, -0.62], ["O", -0.67, -0.18, 2.15], ["O", -0.18, -0.67, -2.15], ["O", -0.76, -2.61, -0.42], ["O", -2.61, -0.75, 0.42], ["Te", -1.95, -2.21, -1.87], ["Te", -2.22, -1.95, 1.87], ["Te", 0.32, 0.27, 3.7], ["Te", 0.27, 0.33, -3.7], ["Te", 2.59, -1.92, 1.9], ["Te", -1.92, 2.59, -1.9], ["O", 1.04, -3.31, 1.51], ["O", -3.31, 1.04, -1.51]], "-1, not settled": [["O", 0.62, 1.14, 1.44], ["O", 1.07, 0.57, -1.55], ["O", 1.45, -1.44, 0.43], ["O", -1.46, 1.39, -0.57], ["O", -1.28, -0.82, 2.14], ["O", -0.81, -1.44, -2.44], ["O", -3.22, -1.31, 0.36], ["O", -1.32, -3.27, -0.56], ["Te", 2.07, 2.33, 1.86], ["Te", 2.29, 1.98, -2.03], ["Te", -0.24, -0.36, 3.7], ["Te", 2.1, -2.51, 1.79], ["Te", -2.48, 2.04, -1.98], ["O", 3.49, 1.51, -0.62], ["O", 1.56, 3.5, 0.44], ["Te", -0.3, -0.29, -3.88]]}}}, "notes": {"on all the methods": ["Charges from +3 to −1 were calculated, in a supercell of 48 atoms whose images lie 9.7 Å apart. There, at one mean-value k-point, away from Γ, VASP relaxed 21 defect structures with PBEsol, and then, with r²SCAN, the best at each charge that the defect held. A relaxation stops, often at its first step in the second functional, once it is predicted to gain under 4 meV more in the first or 8 meV in the second (16 after its first step), and that gain is counted. One that runs out of steps may have up to 50 meV left. The size correction (after Kumagai and Oba) uses a static permittivity of 19 to 24 by axis.", "Only the nearest neighbours are listed, so longer bonds may be left out.", "Every value leaves out spin–orbit coupling, which in r²SCAN narrows the host's gap by 0.09 eV (3%).", "The host was relaxed with its symmetry kept. On a coarser k-mesh that both codes took, VASP's gap with the supercell's PAW files differs from our DFT code's in HSE06 by +0.014 eV (+0.3%), and in DD-RSH-CAM by −0.061 eV (−1.2%). The conduction-band bottom is set by our DFT code's gap, so depths below it from VASP's cells would change by as much against VASP's own.", "DD-RSH-CAM's share of exact exchange comes from the electronic permittivity in r²SCAN, and wasn't made self-consistent. Fitted to the screening in the random-phase approximation on r²SCAN's bands, its inverse range is 1.34 Å⁻¹.", "The search can miss a lower structure. In the quickest 59 settled defects of a random sample, twelve further random starting structures at each charge that they held lowered the least energy at some Fermi level by over 0.1 eV in 8, in r²SCAN's first supercell, and by up to 1.3 eV (26% of that gap). This record's search had no such random structures.", "To scale any error here, 0.1 eV is 2.4% of this crystal's gap in HSE06. The tests and other runs of ours that the methods' notes cite mostly used earlier builds of the programs."], "on r²SCAN": ["At a charge of +3, HSE06's search found another spin lower, by up to 1.01 eV. That may not have been run or counted in r²SCAN, so its energy there may be too high, and a level wrong or missing.", "The band edges are HSE06's, by our DFT code, 4.2 eV apart, with the top placed by VASP. Aligned by the mean electrostatic potential, HSE06's valence-band top lies 0.56 eV below r²SCAN's, and its conduction-band bottom 0.20 eV above r²SCAN's, whose gap is 3.41 eV with the supercell's settings. Unless it is said below, a deep level stays put while those edges move, so its depth changes by that edge's shift.", "The defect's levels aren't settled, since at a charge of +3 a rearrangement reached the far half of the cell. Started from the same rearrangement, the perfect supercell gains nothing that matters in PBEsol, so the rearrangement is the defect's own, and reaches too far for this cell.", "The study goes on without counting those runs of the defect, so none of the numbers below is settled. As the Fermi level rises through the gap, the defect's charge goes from +2 to −1. (+2/−1) isn't settled: at a charge of 0, the search for a trapped hole found, as its lowest, one that has at most a quarter of its orbital on any one atom, and whose depth this method can't give. Such a carrier can still be a small polaron that one atom shares with its neighbours. By r²SCAN or r²SCAN+rVV10, with the self-interaction taken out, most that we examined had over two thirds of their orbital on seven atoms. Whatever that state's energy, the charges +1 and −1 cross 0.69 eV above the valence-band top and 3.48 eV below the conduction-band bottom, so the acceptor level is at least that deep. The charge of +2 may not be stable at all, since the state at a charge of 0 may lie lower.", "At a charge of −1, it has 4 O at 1.94 to 2.09 Å, where Te had 4 O at 1.88 to 2.13 Å. At a charge of +2, with one unpaired electron and 93% of the atoms' spin on two O, it has 6 O at 2.08 to 2.26 Å, where Te had 4 O at 1.88 to 2.13 Å, and lies 0.7 Å off the site, and 2 O atoms have moved 0.8 Å off their sites, and two O have formed a bond of 1.31 Å.", "Formation energy, not settled: 1.22 eV with the Fermi level in mid-gap (0.51 eV at the valence-band top and −0.86 eV at the conduction-band bottom), under the conditions of growth that favour the defect most, with chemical potentials, counted from the elements at 0 K, of −8.30 eV for Sc and −0.90 eV for Te, in equilibrium with solid Sc₂TeO₆ from the Materials Project. Where the energy is below zero, the defect would form until it had moved the Fermi level.", "At a charge of +3 at least one starting structure didn't settle, or moved atoms too far out for this cell, and is left out. Where Sc has a partly filled d or f shell, its levels are less sure, since r²SCAN misplaces such a shell.", "These further numbers aren't settled. A state at a charge of 0 isn't counted, since a carrier might trap itself more deeply. Another state at a charge of +3 isn't counted, since a rearrangement reached the far half of the cell. If they are counted, then by r²SCAN's own states, at +3, +2, +1, 0 and −1, the metastable (0/−1) lies 0.08 eV above the valence-band top, and (+3/−1) lies 1.07 eV above the valence-band top. A carrier in a wide orbital is counted from its band edge there, and moves with it from r²SCAN to HSE06. The energy of a hole in a wide orbital depends on the cell. At its one k-point, the perfect crystal's highest filled level lies 0.11 eV below the valence-band top. At a charge of 0 the search for a trapped hole found one that is bound by 0.77 eV, but only 24% of it lies on its leading atom. The distortion that traps the hole costs 0.91 eV, so that its light would peak at 2.48 eV.", "The chemical potentials rest on energies at 0 K in r²SCAN, by our DFT code, of the elements, the host and any competing phases, each relaxed within its symmetry and searched for lower magnetic states in small cells. Those phases were picked from lists of known and predicted crystals by earlier calculations and learned potentials' estimates, so one may have been missed. Unmeasured cells that seem to be only the host with a little of the guest weren't counted.", "The formation energy depends only on the difference between the two chemical potentials, and other pairs may give the same."], "on HSE06": ["The defect's levels aren't settled, since at a charge of +3 a rearrangement reached the far half of the cell. Started from the same rearrangement, the perfect supercell gains nothing that matters in PBEsol, so the rearrangement is the defect's own, and reaches too far for this cell. The study goes on without counting those runs of the defect, so none of the numbers below is settled.", "Our DFT code then relaxed the perfect cell and six of the defect's structures in HSE06, on the same lattice. The perfect cell's atoms moved by up to 0.02 Å, which gained 0.09 eV, and the defect's structures were given the same moves beforehand. The valence-band top and the gap of 4.20 eV are HSE06's by our DFT code for the crystal's own cell, whose atoms were relaxed likewise, but on a k-mesh and with its symmetry kept. That widened the gap by 0.03 eV.", "At each structure's end our DFT code searched for a lower electronic state, with the net spin free. The atoms were held in that search, so it can miss a state that is lower only once they have moved. At a charge of +3 the state that counts is that search's, with two unpaired electrons, and lies 1.01 eV below the state with no net spin from which the search began, which is part of its gain on relaxing.", "As the Fermi level rises through the gap, the defect's charge goes from +3 to +2, then −1. (+3/+2) lies 0.62 eV above the valence-band top and 3.57 eV below the conduction-band bottom. (+2/−1) isn't settled: at a charge of 0, the search for a trapped hole found, as its lowest, one that has at most a quarter of its orbital on any one atom, and whose depth this method can't give. Such a carrier can still be a small polaron that one atom shares with its neighbours. By r²SCAN or r²SCAN+rVV10, with the self-interaction taken out, most that we examined had over two thirds of their orbital on seven atoms. Whatever that state's energy, the charges +1 and −1 cross 0.66 eV above the valence-band top and 3.54 eV below the conduction-band bottom, so the acceptor level is at least that deep. The charge of +2 may not be stable at all, since the state at a charge of 0 may lie lower.", "Counting from the valence-band top, the study from r²SCAN's energies, in HSE06's gap of 4.17 eV on r²SCAN's structure, has (+2/−1) unsettled at 0.93 eV.", "At a charge of −1, it has 4 O at 1.92 to 2.08 Å, where Te had 4 O at 1.87 to 2.12 Å. At a charge of +2, with one unpaired electron and 96% of the atoms' spin on two O, it has 6 O at 2.07 to 2.25 Å, where Te had 4 O at 1.87 to 2.12 Å, and lies 0.7 Å off the site, and 2 O atoms have moved 0.8 Å off their sites, and two O have formed a bond of 1.29 Å. At a charge of +3, with two unpaired electrons and 91% of the atoms' spin on two O, it has 6 O at 2.07 to 2.31 Å, where Te had 4 O at 1.87 to 2.12 Å (of which 2 O are now 2.62 to 2.68 Å away), and lies 1.2 Å off the site, and 2 O atoms have moved 0.8 to 1.0 Å off their sites, and two O have formed a bond of 1.19 Å.", "The defect's own relaxation in HSE06 gained 1.53 eV at +3, 0.04 eV at +2, 0.03 eV at +1 and 0.01 eV at −1.", "At a charge of +3 at least one starting structure didn't settle, or moved atoms too far out for this cell, and is left out. Where Sc has a partly filled d or f shell, its levels are less sure, since its starting structures and spins come from semilocal functionals, and a hybrid too can misplace such a shell.", "These further numbers aren't settled. A state at a charge of 0 isn't counted, since a carrier is held only weakly or loosely, and a distortion that wasn't calculated might trap it. Another state at a charge of +3 isn't counted, since a rearrangement reached the far half of the cell before the hybrid's own relaxation. If they are counted, then by HSE06's own states, at +3, +2, +1, 0 and −1, the metastable (0/−1) lies 0.24 eV above the valence-band top, (+3/−1) lies 1.00 eV above the valence-band top and the uncounted state at a charge of 0 misses being stable by 0.75 eV. The energy of a hole in a wide orbital depends on the cell. At its one k-point, the perfect crystal's highest filled level lies 0.16 eV below the valence-band top, and the hole gains up to 0.18 eV by exchange with itself."], "on DD-RSH-CAM": ["The defect's levels aren't settled, since at a charge of +3 a rearrangement reached the far half of the cell. Started from the same rearrangement, the perfect supercell gains nothing that matters in PBEsol, so the rearrangement is the defect's own, and reaches too far for this cell. The study goes on without counting those runs of the defect, so none of the numbers below is settled.", "Our DFT code then relaxed the perfect cell and six of the defect's structures in DD-RSH-CAM, on the same lattice. The perfect cell's atoms moved by up to 0.05 Å, which gained 0.74 eV, and the defect's structures were given the same moves beforehand. The valence-band top and the gap of 4.97 eV are DD-RSH-CAM's by our DFT code for the crystal's own cell, whose atoms were relaxed likewise, but on a k-mesh and with its symmetry kept. That widened the gap by 0.08 eV. DD-RSH-CAM's share of exact exchange falls from 100% at short range to 20% at long range, which is the inverse of the crystal's electronic permittivity, and is half way between at 0.4 Å.", "At each structure's end our DFT code searched for a lower electronic state, with the net spin free. The atoms were held in that search, so it can miss a state that is lower only once they have moved. At a charge of +3 the state that counts is that search's, with two unpaired electrons, and lies 1.24 eV below the state with no net spin from which the search began, which is part of its gain on relaxing.", "As the Fermi level rises through the gap, the defect's charge goes from +3 to +2, then −1. (+3/+2) lies 1.23 eV above the valence-band top and 3.74 eV below the conduction-band bottom. (+2/−1) isn't settled: at a charge of 0, the search for a trapped hole found, as its lowest, one that has at most a quarter of its orbital on any one atom, and whose depth this method can't give. Such a carrier can still be a small polaron that one atom shares with its neighbours. By r²SCAN or r²SCAN+rVV10, with the self-interaction taken out, most that we examined had over two thirds of their orbital on seven atoms. Whatever that state's energy, the charges +1 and −1 cross 1.06 eV above the valence-band top and 3.91 eV below the conduction-band bottom, so the acceptor level is at least that deep. The charge of +2 may not be stable at all, since the state at a charge of 0 may lie lower.", "Counting from the valence-band top, the study from r²SCAN's energies, in HSE06's gap of 4.2 eV, has (+2/−1) unsettled at 0.93 eV.", "At a charge of −1, it has 4 O at 1.92 to 2.05 Å, where Te had 4 O at 1.85 to 2.10 Å. At a charge of +2, with one unpaired electron and 98% of the atoms' spin on two O, it has 6 O at 2.05 to 2.25 Å, where Te had 4 O at 1.85 to 2.10 Å, and lies 0.8 Å off the site, and 2 O atoms have moved 0.8 Å off their sites, and two O have formed a bond of 1.27 Å. At a charge of +3, with two unpaired electrons and 94% of the atoms' spin on two O, it has 6 O at 2.07 to 2.29 Å, where Te had 4 O at 1.85 to 2.10 Å (of which 2 O are now 2.66 Å away), and lies 1.3 Å off the site, and 2 O atoms have moved 0.9 Å off their sites, and two O have formed a bond of 1.17 Å.", "The defect's own relaxation in DD-RSH-CAM gained 2.36 eV at +3, 0.09 eV at +2, 0.11 eV at +1 and 0.03 eV at −1.", "At a charge of +3 at least one starting structure didn't settle, or moved atoms too far out for this cell, and is left out. Where Sc has a partly filled d or f shell, its levels are less sure, since its starting structures and spins come from semilocal functionals, and a hybrid too can misplace such a shell.", "These further numbers aren't settled. A state at a charge of 0 isn't counted, since a carrier is held only weakly or loosely, and a distortion that wasn't calculated might trap it. Another state at a charge of +3 isn't counted, since a rearrangement reached the far half of the cell before the hybrid's own relaxation. If they are counted, then by DD-RSH-CAM's own states, at +3, +2, +1, 0 and −1, the metastable (0/−1) lies 0.81 eV above the valence-band top, (+3/−1) lies 1.46 eV above the valence-band top and the uncounted state at a charge of 0 misses being stable by 0.65 eV."]}, "run_times": ["HSE06 single point, with a search for lower states, in our DFT code (48 atoms): 151 s on 8 vCPUs (AMD EPYC).", "HSE06 relaxation, with a search for lower states, in our DFT code, 7 runs (48 atoms): 140 to 877 s each on 8 vCPUs (AMD EPYC).", "HSE06 band edges of the host in our DFT code (12 atoms): 13 s on 16 vCPUs (AMD EPYC).", "HSE06 relaxation of the host's own cell in our DFT code (12 atoms): 64 s on 8 vCPUs (Intel Xeon).", "HSE06 band edges of the host in our DFT code (12 atoms): 73 s on 8 vCPUs (Intel Xeon).", "DD-RSH-CAM single point, with a search for lower states, in our DFT code (48 atoms): 201 s on 8 vCPUs (AMD EPYC).", "DD-RSH-CAM relaxation, with a search for lower states, in our DFT code, 7 runs (48 atoms): 189 to 1,073 s each on 8 vCPUs (AMD EPYC).", "DD-RSH-CAM band edges of the host in our DFT code (12 atoms): 32 s on 16 vCPUs (AMD EPYC).", "DD-RSH-CAM relaxation of the host's own cell in our DFT code (12 atoms): 380 s on 8 vCPUs (Intel Xeon).", "DD-RSH-CAM band edges of the host in our DFT code (12 atoms): 66 s on 8 vCPUs (AMD EPYC).", "HSE06 relaxation, with a search for lower states, in our DFT code (48 atoms): 17 s on one H200.", "DD-RSH-CAM relaxation, with a search for lower states, in our DFT code (48 atoms): 19 s on one H200."]}